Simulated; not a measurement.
{"property": "hyperfine couplings of a paramagnetic defect, as ESR and ENDOR would see them", "host": "bixbyite Y₂O₃", "formula": "Y2O3", "defect": "Sb on a site of Y", "symbol": "Sb_Y", "charge": 1, "spin_S": "1/2", "lies_on": "site 1 of Y's 2 kinds (6 O at a mean 2.28 Å in the crystal)", "method": "Every coupling is calculated by DFT, and not measured, in the plane-wave PAW program VASP 6.6.1 (a patched build), with the tensors as in Szász, Hornos, Marsman and Gali (Phys. Rev. B 88, 075202). Each is under its method's name: the screened hybrid HSE06; DD-PBE0, an unscreened hybrid with a share of 1/ε∞ = 0.267 of exact exchange (with ε∞ from r²SCAN in our DFT code); the meta-GGA r²SCAN; or the GGA PBEsol. With less exact exchange a trapped carrier tends to spread further. The cell has 160 sites, on r²SCAN's lattice from our DFT code, with the Γ point alone, a cutoff of 400 eV and the PAW files O, Sb_d_GW and Y_sv. The starting structure and the spin came from an earlier search over sites, shapes and spins, in r²SCAN and HSE06 in our DFT code. HSE06 relaxed it at that spin, aiming at forces under 0.05 eV/Å. Each method was then made self-consistent at that one structure and spin, from HSE06's orbitals. The contact term includes VASP's perturbative term for the core's polarisation at O, which VASP finds with a GGA's potential in every method. It leaves out the frozen core's polarisation at Sb and Y. The calculation is scalar-relativistic, with no spin–orbit coupling, and so has no g shift and no orbital term. It has no vibrations either. Nuclear spins, moments and abundances are from EasySpin's table, after Stone (IAEA INDC(NDS)-0658 and 0650).", "lab_check": "For nuclei other than transition-metal guests' own, the method passed its check against 73 measured couplings of 45 centres: HSE06's median error in a coupling's size was 7%, with 65 within 30%. DD-PBE0's was 7%, r²SCAN's 10% and PBEsol's 19%. HSE06's median error in 16 measured quadrupole couplings' sizes was 8%, and 58 of 71 centres had the point group of their source's model. Signs weren't checked, and many of the measured values were read from abstracts or from others' tables. Another 8 measured centres have no finished calculation.", "known_error": "In tests in HSE06 on a few centres, the largest coupling of the atom with the most spin changed by up to 7% in a cell twice as large (5 centres, in SiC, AlN, Si₃N₄ and HfO₂), by up to 3% with a higher cutoff and finer grids (9 centres), and by under 1% when relaxed further (10). In the first two of those tests, weaker couplings changed by up to 11% and 6%. All of those were at the Γ point. For five more centres in smaller cells of InGaZnO₄, In₂O₃ and ZnO, three of them at a mean-value point, the higher cutoff and finer grids changed none by over 4%. In narrower gaps the spin reaches further, and the errors are larger: for Se⁺ in Si, in PBEsol, 512 sites on a mesh changed the nearest Si's coupling by about 20%, and a weaker one by over a factor of two. Each PAW file was tested on a few small radicals or free ions, against all-electron X2C in PySCF in the same functional, with the coupling's operator by our own code. Each isotope below has VASP's error in a for the worst test with s-like spin, and for the worst with pure p or d spin, whose a comes from polarisation alone, where there was such a test. Those errors are percentages of the all-electron HSE06 value, and a positive one lies on the side away from zero. With p or d spin, much of r²SCAN's and PBEsol's difference from HSE06 in a is this error in the core's treatment, so b and the atoms' spins compare the functionals more fairly. The field gradients weren't tested in that way. Quadrupole couplings of B, Zn, Ga, Ge and In may be somewhat off. Searching 47 defects again, with three times the random moves, found a state that was over 0.1 eV lower at 5 of their 154 stable charges (3%), all in oxides.", "definitions": "Couplings are for H = S·A·I, with the state's whole spin S, and include the sign of the isotope's magnetic moment. The isotropic part a is the contact term. The axial part b is half of the dipolar principal value of largest size, so an axial tensor has a + 2b along its axis and a − b across it. At g = 2, 28.0 MHz splits a line by 1 mT. Vzz is the electric field gradient's principal value of largest size, and η is |Vxx − Vyy|/|Vzz|. In the methods other than HSE06, b and Vzz are from the principal values whose axes lie nearest to HSE06's. An atom's spin is the net spin, in electrons, of all the space that is nearer to it than to any other atom, so a vacancy's is shared among its neighbours. The parts by angular momentum are those within its PAW sphere, which misses much of a diffuse orbital and can take in some of a neighbour's. Places are in Å from the defect's middle. They and the axes are in the Cartesian frame of the primitive cell below. A small v is a vacancy.", "notes": ["In the search this charge was never the lowest, at any Fermi level in the gap, so it would be seen only out of equilibrium, as after light or irradiation."], "structure_in_HSE06": {"in_words": "One Sb lies on a 6-fold site of Y, with 6 O at 2.12 to 2.22 Å.", "atoms_as_element_x_y_z_spin": ["Sb 0.00 0.00 0.00 0.28", "O 0.91 -1.40 -1.31 0.08", "O -1.31 0.91 -1.40 0.08", "O -1.40 -1.31 0.91 0.08", "O 1.45 1.35 -1.00 0.12", "O 1.35 -1.00 1.45 0.12", "O -1.00 1.45 1.35 0.12"]}, "spin_on_all_atoms_by_element": {"HSE06": {"O": 0.66, "Sb": 0.28, "Y": 0.06}, "DD-PBE0": {"O": 0.67, "Sb": 0.28, "Y": 0.06}, "r²SCAN": {"O": 0.66, "Sb": 0.27, "Y": 0.07}, "PBEsol": {"O": 0.67, "Sb": 0.25, "Y": 0.09}}, "isotopes": {"¹²¹Sb": {"I": "5/2", "γ/2π_MHz/T": 10.255, "Q_barn": -0.543, "natural_abundance_percent": 57.21, "tests_on_radicals": {"with s-like spin": {"all_electron_a_in_HSE06_MHz": 2781, "VASP's_error_percent": {"HSE06": 3, "r²SCAN": -2, "PBEsol": 7}}, "with pure p spin": {"all_electron_a_in_HSE06_MHz": -213, "VASP's_error_percent": {"HSE06": 0, "r²SCAN": 128, "PBEsol": -37}}, "VASP's_error_in_b_in_HSE06_percent": 0}}, "¹⁷O": {"I": "5/2", "γ/2π_MHz/T": -5.774, "Q_barn": -0.0256, "natural_abundance_percent": 0.038, "tests_on_radicals": {"with s-like spin": {"all_electron_a_in_HSE06_MHz": -275, "VASP's_error_percent": {"HSE06": 3, "r²SCAN": 15, "PBEsol": 6}}, "with pure p spin": {"all_electron_a_in_HSE06_MHz": -58.8, "VASP's_error_percent": {"HSE06": 5, "r²SCAN": 69, "PBEsol": 19}}, "VASP's_error_in_b_in_HSE06_percent": 2}}, "⁸⁹Y": {"I": "1/2", "γ/2π_MHz/T": -2.095, "natural_abundance_percent": 100.0, "tests_on_radicals": {"with pure d spin": "none", "with s-like spin": {"all_electron_a_in_HSE06_MHz": -782, "VASP's_error_percent": {"HSE06": 3, "r²SCAN": 4, "PBEsol": 3}}, "VASP's_error_in_b_in_HSE06_percent": 8}}}, "about_the_shells": "No symmetry was imposed on the runs. The approximate point group has those of the crystal's operations that keep the nearby atoms within 0.07 Å (0.2 Å in a flexible network, if its bonds match), and the main spins and their couplings within 15%, in HSE06 or on a mesh if one was run. Spins and tensors are averaged over it, since the supercell and its k-point often have less symmetry than the defect. Where they split like nuclei by more than that, the group found is too low. A shell is the nuclei of one element that lie about as far from the defect's middle and whose principal values match within about 5% of the largest, by symmetry or by chance. Its values are their mean, and its place, neighbours and axis are those of one of them. Only the defect's own atoms, those with the most spin and the most strongly coupled are given, and none that lies nearly as close to the defect's image in the next cell. The values are for one frozen structure, whose spin can be gathered on fewer atoms than ESR finds. A real centre that hops or tunnels between like distortions shows their average, and one on another of the host's sites may differ.", "approximate_point_group": "C3", "shells": [{"nucleus": "¹²¹Sb", "count": 1, "role": "the defect's own and the one with the most spin in HSE06", "place_Å": "0.00 0.00 0.00", "neighbours": "6 O at 2.12 to 2.22 Å", "spin_on_each_atom": {"HSE06": 0.277, "DD-PBE0": 0.277, "r²SCAN": 0.269, "PBEsol": 0.246}, "spin_in_its_sphere_in_HSE06": {"s": 0.342, "p": -0.008, "d": -0.003}, "isotropic_a_MHz": {"HSE06": 15629, "DD-PBE0": 15799, "r²SCAN": 15531, "PBEsol": 13348}, "axial_b_MHz": {"HSE06": 22.0, "DD-PBE0": 22.5, "r²SCAN": 23.2, "PBEsol": 14.5}, "principal_values_in_HSE06_MHz": [15673, 15607, 15607], "quadrupole_coupling_eQVzz/h_MHz": {"HSE06": -45.2, "DD-PBE0": -45.3, "r²SCAN": -31.5, "PBEsol": -47.9}, "η_in_HSE06": 0.0}, {"nucleus": "¹⁷O", "count": 3, "place_Å": "1.35 -1.00 1.45", "from_the_nearest_atom_with_the_most_spin_Å": 2.22, "neighbours": "1 Sb at 2.22 Å and 3 Y at 2.29 to 2.35 Å", "spin_on_each_atom": {"HSE06": 0.12, "DD-PBE0": 0.12, "r²SCAN": 0.117, "PBEsol": 0.112}, "spin_in_its_sphere_in_HSE06": {"s": 0.009, "p": 0.089}, "isotropic_a_MHz": {"HSE06": -78.6, "DD-PBE0": -80.1, "r²SCAN": -81.7, "PBEsol": -62.4}, "core's_part_of_a_in_HSE06_MHz": 13.7, "axial_b_MHz": {"HSE06": -17.7, "DD-PBE0": -17.9, "r²SCAN": -17.0, "PBEsol": -15.2}, "principal_values_in_HSE06_MHz": [-114, -61.1, -60.9], "axis_of_b_in_HSE06": "-0.55 0.63 -0.55", "quadrupole_coupling_eQVzz/h_MHz": {"HSE06": -3.96, "DD-PBE0": -3.95, "r²SCAN": -4.01, "PBEsol": -3.88}, "η_in_HSE06": 0.14}, {"nucleus": "¹⁷O", "count": 3, "place_Å": "0.91 -1.40 -1.31", "from_the_nearest_atom_with_the_most_spin_Å": 2.12, "neighbours": "1 Sb at 2.12 Å and 3 Y at 2.32 to 2.40 Å", "spin_on_each_atom": {"HSE06": 0.082, "DD-PBE0": 0.082, "r²SCAN": 0.079, "PBEsol": 0.081}, "spin_in_its_sphere_in_HSE06": {"s": 0.006, "p": 0.062}, "isotropic_a_MHz": {"HSE06": -52.3, "DD-PBE0": -53.0, "r²SCAN": -53.3, "PBEsol": -45.5}, "core's_part_of_a_in_HSE06_MHz": 9.65, "axial_b_MHz": {"HSE06": -12.7, "DD-PBE0": -12.8, "r²SCAN": -12.0, "PBEsol": -11.3}, "principal_values_in_HSE06_MHz": [-77.6, -39.7, -39.5], "axis_of_b_in_HSE06": "-0.49 0.61 0.62", "quadrupole_coupling_eQVzz/h_MHz": {"HSE06": -4.51, "DD-PBE0": -4.52, "r²SCAN": -4.48, "PBEsol": -4.27}, "η_in_HSE06": 0.18}, {"nucleus": "⁸⁹Y", "count": 3, "place_Å": "-3.01 -0.04 -2.66", "from_the_nearest_atom_with_the_most_spin_Å": 4.02, "neighbours": "6 O at 2.24 to 2.32 Å", "spin_on_each_atom": {"HSE06": 0.004, "DD-PBE0": 0.004, "r²SCAN": 0.004, "PBEsol": 0.005}, "spin_in_its_sphere_in_HSE06": {"s": 0.001, "p": 0.002, "d": 0.002}, "isotropic_a_MHz": {"HSE06": -3.28, "DD-PBE0": -3.26, "r²SCAN": -3.54, "PBEsol": -4.03}, "axial_b_MHz": {"HSE06": -0.36, "DD-PBE0": -0.36, "r²SCAN": -0.4, "PBEsol": -0.4}, "principal_values_in_HSE06_MHz": [-4.01, -2.94, -2.89], "axis_of_b_in_HSE06": "0.64 0.74 0.20"}, {"nucleus": "⁸⁹Y", "count": 3, "place_Å": "2.65 3.00 0.02", "from_the_nearest_atom_with_the_most_spin_Å": 4.01, "neighbours": "6 O at 2.24 to 2.33 Å", "spin_on_each_atom": {"HSE06": 0.003, "DD-PBE0": 0.003, "r²SCAN": 0.004, "PBEsol": 0.004}, "spin_in_its_sphere_in_HSE06": {"p": 0.001, "d": 0.002}, "isotropic_a_MHz": {"HSE06": -2.24, "DD-PBE0": -2.23, "r²SCAN": -2.29, "PBEsol": -2.73}, "axial_b_MHz": {"HSE06": -0.31, "DD-PBE0": -0.31, "r²SCAN": -0.35, "PBEsol": -0.33}, "principal_values_in_HSE06_MHz": [-2.86, -1.96, -1.91], "axis_of_b_in_HSE06": "0.11 0.63 0.77"}, {"nucleus": "⁸⁹Y", "count": 3, "place_Å": "2.29 0.01 -2.67", "from_the_nearest_atom_with_the_most_spin_Å": 3.52, "neighbours": "6 O at 2.23 to 2.40 Å", "spin_on_each_atom": {"HSE06": 0.006, "DD-PBE0": 0.005, "r²SCAN": 0.006, "PBEsol": 0.008}, "spin_in_its_sphere_in_HSE06": {"d": 0.004, "f": 0.001}, "isotropic_a_MHz": {"HSE06": -1.89, "DD-PBE0": -1.89, "r²SCAN": -1.97, "PBEsol": -2.59}, "axial_b_MHz": {"HSE06": -0.16, "DD-PBE0": -0.16, "r²SCAN": -0.19, "PBEsol": -0.17}, "principal_values_in_HSE06_MHz": [-2.21, -1.79, -1.67], "axis_of_b_in_HSE06": "-0.01 0.49 0.87"}, {"nucleus": "⁸⁹Y", "count": 3, "place_Å": "0.00 2.66 -2.30", "from_the_nearest_atom_with_the_most_spin_Å": 3.52, "neighbours": "6 O at 2.24 to 2.36 Å", "spin_on_each_atom": {"HSE06": 0.005, "DD-PBE0": 0.005, "r²SCAN": 0.006, "PBEsol": 0.007}, "spin_in_its_sphere_in_HSE06": {"d": 0.004, "f": 0.001}, "isotropic_a_MHz": {"HSE06": -1.29, "DD-PBE0": -1.28, "r²SCAN": -1.29, "PBEsol": -1.99}, "axial_b_MHz": {"HSE06": 0.1, "DD-PBE0": 0.1, "r²SCAN": 0.09, "PBEsol": 0.08}, "principal_values_in_HSE06_MHz": [-1.49, -1.29, -1.08]}, {"nucleus": "⁸⁹Y", "count": 3, "place_Å": "-0.01 5.30 0.00", "from_the_nearest_atom_with_the_most_spin_Å": 5.3, "neighbours": "6 O at 2.27 to 2.31 Å", "spin_on_each_atom": {"HSE06": 0.001, "DD-PBE0": 0.001, "r²SCAN": 0.001, "PBEsol": 0.001}, "isotropic_a_MHz": {"HSE06": -1.22, "DD-PBE0": -1.18, "r²SCAN": -1.56, "PBEsol": -2.0}, "axial_b_MHz": {"HSE06": -0.05, "DD-PBE0": -0.05, "r²SCAN": -0.05, "PBEsol": -0.06}, "principal_values_in_HSE06_MHz": [-1.31, -1.19, -1.15]}], "agreement_between_methods": {"about": "Each is against HSE06. The overlap is 1 − Σ|s − s′|/Σ(|s| + |s′|) over all atoms, and is 1 where their spins are the same. The counts and the mean are over the shells above that have a principal value of 5 MHz or more in HSE06, and the mean is of the changes' sizes, in the principal value whose axis lies nearest to that of HSE06's largest. DD-PBE0 has nearly HSE06's share of exact exchange in this host, so their agreement is little test.", "DD-PBE0": {"overlap_of_the_atoms'_spins": 1.0, "shells_with_the_same_sign_of_a": "3 of 3", "same_strongest_shell": true, "mean_change_in_the_largest_principal_value_percent": 1}, "r²SCAN": {"overlap_of_the_atoms'_spins": 0.98, "shells_with_the_same_sign_of_a": "3 of 3", "same_strongest_shell": true, "mean_change_in_the_largest_principal_value_percent": 1}, "PBEsol": {"overlap_of_the_atoms'_spins": 0.94, "shells_with_the_same_sign_of_a": "3 of 3", "same_strongest_shell": true, "mean_change_in_the_largest_principal_value_percent": 15}}, "host_crystal": {"space_group": "Ia-3", "primitive_cell_Å": ["5.3045 5.3045 5.3045", "5.3045 -5.3045 -5.3045", "-5.3045 5.3045 -5.3045"], "supercell_matrix": [[-1, 1, 0], [0, -1, 1], [1, 2, 1]], "nearest_image_Å": 15}, "run_times": ["a rough start in PBEsol or PBEsol+U, an HSE06 relaxation, and the couplings in HSE06 and then in the three other methods, in VASP (160 atoms): 4,970 s on 32 vCPUs (AMD EPYC)."]}